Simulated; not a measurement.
{"formula": "LiMg(NH3)2(BH4)3", "space_group": "P6_3/m", "property": "refractive index and optical absorption", "method": {"name": "r²SCAN by independent particles, moved to HSE06's gap, without excitons, local fields, phonons or spin–orbit coupling", "program": "dft", "known_error": "In our tests on 54 crystals with direct gaps over 1.2 eV, it missed the refractive index measured below the gap by 3% on average, while Abbe numbers were about a quarter too high, and absorption near the edge was often only half the measured."}, "notes": ["The onsets share the error of HSE06's gap. In our tests on 19 crystals other than halides to which it gave over 6 eV, HSE06 missed the measured gap, mostly an edge of absorption, by 0.65 eV on average, and was usually too narrow.", "The remaining notes are on the crystal's structure and ground state.", "The gap in r²SCAN is typically 20 to 30% too narrow, by our tests."], "values": {"refractive_index_at_long_wavelengths": 1.55, "electronic_permittivity": 2.4, "refractive_index_at_589_nm": 1.57, "refractive_index_at_589_nm_by_polarisation": {"across c": 1.57, "along c": 1.55}, "birefringence_at_long_wavelengths": 0.021, "birefringence_at_589_nm": 0.022, "abbe_number": 53, "onset_of_direct_absorption_at_1_per_μm_eV": 8.09, "onset_above_band_gap_eV": 0.2, "onset_of_direct_absorption_at_10_per_μm_eV": 8.35, "direct_absorption_at_589_nm_per_μm": 0, "efficiency_of_an_ideal_solar_cell_0.5_μm_thick_by_direct_absorption_percent": 0.0}, "structure": {"cell": {"a": 7.778, "c": 7.845}, "sites": [["Li", "2b", 0, 0, 0], ["Mg", "2c", "1/3", "2/3", 0.25], ["B", "6h", 0.0567, 0.3061, 0.25], ["N", "4f", "1/3", "2/3", 0.5205], ["H", "6h", 0.0313, 0.4496, 0.25], ["H", "6h", 0.1247, 0.7674, 0.25], ["H", "12i", 0.0221, 0.7881, 0.6216], ["H", "12i", 0.227, 0.6921, 0.5698]], "relaxed_in": "r²SCAN", "starting_structure": "a calculated one from the Open Quantum Materials Database"}, "ground_state": {"method": "r²SCAN", "program": "dft", "energy_above_hull_meV_per_atom": 0, "magnetic_order": "none"}, "notes_on_the_results": {"notes": ["Every transition is moved up by 0.90 eV, which makes the least direct gap 7.89 eV, as in HSE06. That is also its band gap.", "The transition across r²SCAN's least direct gap, at Γ, is forbidden or nearly so: its Kane energy 2|p|²/m is under 0.01 eV. The first transition at that point whose mean Kane energy is 1 eV or more lies 0.18 eV higher.", "The polarisations' onsets lie close together: their spread, from where one reaches 1 per μm to where all do, is 0.08 eV.", "Up to 15 eV, the mean ε₂, smoothed, has peaks of 4.9 at 10.0 eV, 4.4 at 10.9 eV and 1.7 at 14.3 eV.", "The remaining notes are on the crystal's structure and ground state.", "The crystal's relaxation began in space group P6_3 with 50 atoms in the primitive cell, and ended within 0.03 Å of the higher symmetry of space group P6_3/m."]}, "run_times": {"this_property": ["HSE06 single point with band energies (50 atoms, 3×3×3 k-mesh, bands at 4 k-points): 28 s on 16 vCPUs (AMD EPYC).", "r²SCAN single point with independent-particle optics, 2 runs (50 atoms, 4×4×4 k-mesh): 10 s (1 k-point for the optics, 87 empty bands) and 3.6 min (121 empty bands) on 16 vCPUs (AMD EPYC).", "Together these used 67 vCPU-minutes."]}}